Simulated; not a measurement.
{"material": "amorphous SiO₂/largely crystalline HfO₂ with an oxide layer of 75% Li and 25% Ba", "family": "dipole layers between amorphous silica and largely crystalline hafnia", "design": {"dopant": "Li", "codopant": "Ba", "share": 25}, "added_cations_1e14_per_cm2": {"Ba": 1.81, "Li": 5.44}, "method": "Learned potentials made this structure. NEP89 quenched the two films, and PET-MAD relaxed them, and then, with every mass set to 25 u, melted the middle of the stack at 5000 K, held it at 3200 K for 4.5 ps, cooled it to 1400 K in 9 ps and then to 100 K, and relaxed it. r²SCAN at 500 eV (PAW, Γ point, dipole correction) then relaxed it for up to 12 steps, towards 0.12 eV/Å. Atoms tagged 0 stayed where the potentials put them, and those tagged 2 moved as one body. The undoped stacks' and crystalline oxides' values were calculated beforehand in the DFT code, with the same PAW files. A threshold shift is the vacuum step of a blank, which is the same stack with a layer of HfO₂, less this stack's.", "check_against_measurements": "This method missed its check: for six elements, differences between mean shifts were 0.32 V off, where 0.25 was allowed and predicting no change gives 0.44. That supports a large change's direction, and not its size. The other quantities are unchecked. No measured shift was compared for Ba. No measured shift was compared for Li.", "limits": "There is no silicon channel, gate metal or fixed charge, and the layer was put at the interface by hand. The potentials have no explicit long-range electrostatics. PET-MAD's energies favour large dipoles more than r²SCAN's do, so it probably exaggerates differences between layers. The slab's free faces can set its gap. The melt's height is fixed by an assumed volume for each oxide, which the added thickness mostly repeats.", "note": "This is one small glass. Its step scatters from glass to glass by 0.6 to 1.2 V, depending on the layer, so only the mean of many is a prediction. A state's shares are as the DFT code divides it among the atoms, and another division would give other shares.", "zero_of_the_shifts": "The blank only adds HfO₂ to HfO₂, which should shift nothing, yet its vacuum step lies 0.26 ± 0.05 V from that of the stack with no layer, for an unknown cause. So the zero of these shifts is unsure by about that much, and those from the blank were mostly more negative than the measured ones.", "threshold_shift_of_all_cells_V": {"mean": -1.077, "standard_error": 0.077, "cells": 126, "mean_from_the_stack_with_no_layer": -0.805}, "r2SCAN": {"vacuum_step_hafnia_less_silica_eV": -0.319, "slab_gap_eV": 4.257, "highest_filled_state_shares": {"O": 0.96, "Si": 0.0, "Hf": 0.04, "Li": 0.0, "Ba": 0.0}, "lowest_empty_state_shares": {"O": 0.48, "Si": 0.01, "Hf": 0.5, "Li": 0.01, "Ba": 0.0}, "threshold_shift_V": -1.358, "largest_force_left_eV_per_angstrom": 0.247, "dopants": {"Ba": {"effective_coordination_number": 7.22, "oxygen_bond_angstrom": 2.816, "share_of_its_oxygens_on_Si": 0.73, "share_of_its_oxygens_on_Hf": 0.87}, "Li": {"effective_coordination_number": 3.47, "oxygen_bond_angstrom": 1.971, "share_of_its_oxygens_on_Si": 0.5, "share_of_its_oxygens_on_Hf": 0.75}}, "Si_O_Si_bridges": 41, "oxygens_on_one_Si": 14, "O_O_bonds": 0}, "structure_from_the_learned_potentials": {"cell_angstrom": [10.5, 10.5, 28.0], "elements": "O O O O Si O O Si Si Si O O Si O O O O Si Si O O O O O Si Si O Si O O O O O Si Si Si O Si Si Si Si O O O O O O Si O O O O O O O O O O Si Si Si O O Si O O Si O O O Si O O O Hf O O Hf O O O Hf O O Hf O Hf Hf O O O O Hf Hf Hf O O O Hf Hf O O O O O O O Hf Hf Hf Hf O O Hf Hf O O O O Hf O O Hf Hf O Hf O Hf O O O Hf O O O O O O Hf O O O O O O Li O Li O Li Ba O Li Ba O Li Li", "tags": "0100101111100111011011101001101010000000011100100110101000010000011011102121121212222122211211122112222222111111122211111211211212121212222212111111111111111", "positions_angstrom": [[6.782, 2.084, 7.584], [10.184, 7.984, 10.456], [2.41, 1.189, 8.382], [6.141, 0.869, 5.345], [0.894, 7.21, 11.295], [6.708, 7.78, 6.613], [5.067, 7.707, 11.958], [9.547, 2.301, 11.402], [10.124, 4.967, 9.853], [6.569, 8.347, 11.914], [3.136, 3.287, 12.912], [4.824, 8.987, 5.466], [7.979, 6.825, 7.031], [5.135, 1.754, 12.173], [4.6, 6.289, 9.846], [0.785, 5.63, 10.819], [10.348, 5.186, 8.267], [2.619, 0.299, 9.791], [8.716, 7.375, 9.934], [9.706, 1.882, 7.987], [1.702, 0.803, 10.964], [9.42, 3.741, 18.074], [8.77, 5.777, 10.27], [5.014, 4.557, 7.782], [5.381, 0.567, 11.179], [10.426, 5.354, 6.651], [1.465, 5.712, 6.199], [2.28, 3.527, 16.538], [2.204, 9.311, 9.315], [2.702, 5.34, 8.477], [10.026, 3.451, 10.354], [10.083, 3.88, 6.095], [8.108, 2.698, 12.047], [9.359, 0.531, 8.821], [7.016, 2.098, 5.972], [4.957, 0.007, 6.073], [5.346, 5.989, 5.523], [6.513, 0.741, 8.442], [1.21, 9.049, 8.105], [5.143, 7.518, 6.133], [9.977, 2.309, 6.441], [7.409, 8.05, 10.562], [10.305, 10.104, 13.603], [5.749, 4.181, 12.534], [9.336, 6.486, 6.156], [7.905, 10.429, 8.46], [4.126, 0.01, 10.348], [2.366, 6.455, 7.35], [0.948, 1.643, 6.106], [6.284, 9.933, 11.914], [6.268, 1.248, 9.951], [7.331, 5.355, 7.221], [0.553, 7.381, 12.842], [8.602, 1.874, 5.632], [4.177, 3.782, 10.3], [1.222, 7.476, 7.895], [6.362, 3.542, 5.572], [3.753, 7.246, 6.996], [2.174, 0.802, 6.786], [3.919, 6.862, 11.208], [5.979, 4.816, 6.501], [10.334, 9.829, 8.38], [5.356, 10.391, 7.671], [4.13, 4.898, 9.098], [1.809, 9.721, 6.758], [2.472, 7.581, 11.072], [4.226, 4.01, 11.977], [3.577, 0.885, 5.965], [9.435, 0.933, 10.444], [3.596, 5.576, 12.164], [7.761, 6.958, 14.488], [8.545, 7.534, 8.351], [7.48, 5.54, 20.829], [7.71, 5.315, 14.209], [2.228, 6.659, 21.125], [3.909, 3.463, 16.606], [2.116, 7.376, 15.009], [9.23, 1.408, 21.126], [5.925, 2.646, 14.954], [7.478, 8.066, 20.636], [9.414, 6.002, 19.082], [3.978, 4.076, 22.225], [3.97, 2.819, 20.642], [5.728, 8.032, 22.588], [2.228, 1.41, 21.126], [8.902, 1.053, 18.931], [5.73, 6.658, 21.12], [3.978, 9.325, 22.223], [2.231, 5.225, 22.655], [7.495, 7.754, 13.071], [8.897, 2.528, 14.998], [0.475, 8.066, 20.639], [7.314, 10.213, 18.625], [0.174, 1.256, 14.681], [7.67, 4.922, 18.66], [5.732, 5.224, 22.649], [0.476, 2.816, 20.644], [6.435, 7.39, 15.337], [5.446, 2.1, 16.889], [5.729, 1.408, 21.125], [9.229, 2.781, 22.597], [2.226, 8.033, 22.594], [5.728, 10.472, 22.652], [2.23, 10.474, 22.653], [3.978, 0.293, 20.833], [7.478, 2.816, 20.641], [5.642, 1.125, 19.006], [1.151, 10.131, 17.4], [6.247, 7.425, 17.406], [0.516, 4.522, 18.989], [3.987, 10.289, 18.641], [1.647, 3.244, 17.989], [7.138, 0.782, 16.892], [0.478, 9.321, 22.224], [7.479, 9.32, 22.222], [9.229, 10.471, 22.653], [1.918, 5.085, 16.159], [2.762, 8.88, 17.797], [7.937, 8.614, 17.72], [7.361, 3.4, 13.837], [10.143, 0.854, 16.611], [7.479, 0.291, 20.835], [2.29, 7.064, 17.018], [0.456, 8.46, 14.672], [9.228, 8.029, 22.591], [8.664, 2.112, 17.176], [1.967, 6.008, 18.82], [7.48, 4.074, 22.222], [4.129, 0.647, 16.883], [9.228, 5.223, 22.651], [2.138, 0.641, 18.927], [0.479, 4.073, 22.228], [5.574, 9.032, 18.507], [5.728, 2.784, 22.593], [4.265, 6.718, 17.035], [0.479, 0.29, 20.834], [0.481, 5.538, 20.835], [2.227, 2.783, 22.598], [9.231, 6.657, 21.122], [3.97, 8.068, 20.639], [0.095, 2.226, 12.661], [3.978, 5.542, 20.834], [6.919, 3.315, 17.655], [0.429, 8.285, 16.9], [9.242, 7.373, 14.998], [1.95, 2.159, 12.044], [5.944, 6.113, 19.012], [9.237, 7.335, 17.356], [1.513, 10.243, 15.443], [0.242, 10.355, 11.722], [4.583, 5.614, 14.782], [7.668, 5.998, 17.09], [4.397, 2.059, 13.819], [0.96, 4.865, 13.728], [1.567, 2.655, 15.326], [6.448, 2.887, 11.092], [4.118, 5.511, 18.738]]}, "structure_after_r2SCAN": {"cell_angstrom": [10.5, 10.5, 28.0], "elements": "O O O O Si O O Si Si Si O O Si O O O O Si Si O O O O O Si Si O Si O O O O O Si Si Si O Si Si Si Si O O O O O O Si O O O O O O O O O O Si Si Si O O Si O O Si O O O Si O O O Hf O O Hf O O O Hf O O Hf O Hf Hf O O O O Hf Hf Hf O O O Hf Hf O O O O O O O Hf Hf Hf Hf O O Hf Hf O O O O Hf O O Hf Hf O Hf O Hf O O O Hf O O O O O O Hf O O O O O O Li O Li O Li Ba O Li Ba O Li Li", "tags": "0100101111100111011011101001101010000000011100100110101000010000011011102121121212222122211211122112222222111111122211111211211212121212222212111111111111111", "positions_angstrom": [[6.782, 2.084, 7.584], [10.007, 7.907, 10.485], [2.41, 1.189, 8.382], [6.141, 0.869, 5.345], [0.675, 7.096, 11.357], [6.708, 7.78, 6.613], [4.796, 7.739, 11.935], [9.38, 2.287, 11.34], [10.05, 4.894, 9.824], [6.364, 8.181, 11.83], [3.073, 3.058, 12.698], [4.824, 8.987, 5.466], [7.979, 6.825, 7.031], [5.518, 1.649, 12.409], [4.493, 6.29, 9.885], [0.662, 5.55, 10.816], [10.348, 5.186, 8.267], [2.566, 0.333, 9.827], [8.578, 7.27, 9.93], [9.706, 1.882, 7.987], [1.514, 0.785, 10.907], [8.892, 3.642, 17.809], [8.654, 5.657, 10.197], [5.014, 4.557, 7.782], [5.463, 0.566, 11.248], [10.426, 5.354, 6.651], [1.465, 5.712, 6.199], [1.727, 3.396, 16.488], [2.268, 9.326, 9.286], [2.702, 5.34, 8.477], [9.989, 3.363, 10.275], [10.083, 3.88, 6.095], [7.95, 2.806, 11.864], [9.359, 0.531, 8.821], [7.016, 2.098, 5.972], [4.957, 0.007, 6.073], [5.346, 5.989, 5.523], [6.513, 0.741, 8.442], [1.21, 9.049, 8.105], [5.143, 7.518, 6.133], [9.977, 2.309, 6.441], [7.174, 7.813, 10.474], [9.941, 9.958, 13.468], [5.532, 4.212, 12.359], [9.336, 6.486, 6.156], [7.905, 10.429, 8.46], [4.033, 0.228, 10.561], [2.366, 6.455, 7.35], [0.948, 1.643, 6.106], [6.284, 9.786, 11.793], [6.226, 1.256, 9.942], [7.331, 5.355, 7.221], [0.176, 7.18, 12.858], [8.602, 1.874, 5.632], [4.125, 3.709, 10.203], [1.222, 7.476, 7.895], [6.362, 3.542, 5.572], [3.753, 7.246, 6.996], [2.174, 0.802, 6.786], [3.682, 6.849, 11.201], [5.979, 4.816, 6.501], [10.334, 9.829, 8.38], [5.356, 10.391, 7.671], [4.13, 4.898, 9.098], [1.809, 9.721, 6.758], [2.227, 7.578, 11.141], [4.014, 4.01, 11.854], [3.577, 0.885, 5.965], [9.315, 0.895, 10.431], [3.332, 5.506, 12.058], [7.306, 6.666, 14.403], [8.545, 7.534, 8.351], [6.896, 5.402, 20.657], [7.386, 5.03, 14.12], [1.644, 6.521, 20.954], [3.356, 3.412, 16.605], [1.592, 7.247, 14.988], [8.646, 1.27, 20.955], [5.382, 2.618, 14.907], [6.894, 7.928, 20.465], [8.838, 5.859, 18.925], [3.394, 3.938, 22.054], [3.386, 2.681, 20.471], [5.144, 7.894, 22.417], [1.644, 1.273, 20.955], [8.347, 0.903, 18.754], [5.146, 6.52, 20.949], [3.393, 9.187, 22.052], [1.647, 5.087, 22.484], [7.223, 7.488, 12.977], [8.423, 2.346, 14.83], [-0.109, 7.928, 20.468], [6.739, 10.066, 18.447], [-0.254, 1.096, 14.596], [7.112, 4.792, 18.504], [5.147, 5.086, 22.477], [-0.108, 2.679, 20.473], [5.926, 7.133, 15.133], [4.884, 1.995, 16.8], [5.145, 1.27, 20.954], [8.645, 2.643, 22.425], [1.642, 7.895, 22.423], [5.144, 10.334, 22.48], [1.645, 10.336, 22.481], [3.394, 0.156, 20.662], [6.894, 2.678, 20.47], [5.068, 1.01, 18.842], [0.5, 9.984, 17.39], [5.675, 7.277, 17.218], [-0.051, 4.379, 18.826], [3.417, 10.18, 18.468], [1.097, 3.051, 17.922], [6.564, 0.657, 16.726], [-0.106, 9.183, 22.052], [6.895, 9.183, 22.05], [8.645, 10.333, 22.482], [1.256, 4.94, 16.156], [2.16, 8.769, 17.723], [7.367, 8.488, 17.518], [6.823, 3.121, 13.63], [9.588, 0.706, 16.482], [6.895, 0.153, 20.663], [1.739, 6.954, 16.975], [-0.024, 8.331, 14.635], [8.644, 7.892, 22.42], [8.101, 1.977, 16.998], [1.433, 5.855, 18.732], [6.896, 3.936, 22.05], [3.569, 0.547, 16.717], [8.644, 5.086, 22.479], [1.566, 0.527, 18.796], [-0.105, 3.935, 22.057], [4.997, 8.91, 18.301], [5.144, 2.646, 22.422], [3.702, 6.601, 16.886], [-0.105, 0.152, 20.662], [-0.103, 5.4, 20.664], [1.643, 2.645, 22.427], [8.647, 6.519, 20.95], [3.386, 7.93, 20.468], [-0.161, 2.148, 12.648], [3.394, 5.404, 20.662], [6.382, 3.161, 17.567], [-0.151, 8.127, 16.829], [8.792, 7.083, 14.957], [1.635, 2.196, 11.994], [5.381, 5.985, 18.832], [8.656, 7.177, 17.13], [0.983, 10.088, 15.449], [0.053, 10.307, 11.662], [3.96, 5.355, 14.727], [7.1, 5.845, 16.917], [4.114, 1.84, 13.671], [-0.301, 4.791, 14.061], [1.095, 2.534, 15.236], [6.375, 3.075, 10.822], [3.545, 5.279, 18.604]]}, "run_times": ["melt and quench of 2 cells with the learned potential PET-MAD, 64 runs (157 atoms): 1,957 to 4,808 s each on 4 vCPUs (AMD EPYC, Intel Xeon).", "r²SCAN relaxation, 126 runs (157 atoms): 85 to 944 s each on 16 vCPUs (AMD EPYC, Intel Xeon).", "HSE06 single point, 4 runs (157 atoms): 383 to 562 s each on 16 vCPUs (AMD EPYC)."]}